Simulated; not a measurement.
{"formula": "La2Cu2AsO2S", "space_group": "P4mm", "property": "relaxed structure and formation energy", "method": {"name": "r²SCAN", "program": "dft", "known_error": "On compounds other than oxides and halides in our tests, it missed measured formation enthalpies by 0.06 eV per atom and volumes by 1.6% on average. Its competing phases and elements may have used any of our builds. Put on one zero, their energies agreed within 0.13 meV per atom in nine of ten, but about one magnetic run in fifty ended in another state."}, "notes": ["A learned potential took the relaxation's first steps, and DFT finished it. No distortion of lower symmetry was looked for, except any that an order of spins or orbitals brings, so the crystal may be unstable against one.", "The hull is built from a list of measured and predicted phases of these elements, in the same method. Most of those were relaxed by a learned potential and then loosely by DFT, which in a few left the potential's cell as it was.", "In our tests the cohesive energies of 22 transition metals missed by 0.4 eV per atom on average, and a compound carries its elements' errors in proportion.", "The states at the Fermi level are averaged over about 0.1 eV.", "A label such as La1 counts that element's sites, in the structure's order.", "Our list of phases has no other structure of this formula, so none was compared."], "values": {"formation_energy_eV_per_atom": -2.087, "energy_above_hull_meV_per_atom": 77, "cohesive_energy_eV_per_atom": 5.48, "band_gap_eV": 0.0, "states_at_fermi_level_per_eV_per_atom": 0.2, "unenhanced_sommerfeld_coefficient_mJ_per_K2_per_mol_of_atoms": 0.46, "density_g_per_cm3": 6.41, "volume_Å3_per_atom": 17.62, "magnetic_order": "none", "dimensions_of_bonding": 3, "is_polar": true, "nearest_neighbours_Å": {"La–O": 2.36, "Cu–As": 2.43, "Cu–S": 2.45}, "neighbours": {"La1": "4 O at 2.36 Å and 4 S at 3.27 Å", "La2": "4 O at 2.36 Å and 4 As at 3.38 Å [LaO₄As₄ square antiprism]", "Cu": "2 As at 2.43 Å, 2 S at 2.45 Å and 4 Cu at 2.82 Å [CuAs₂S₂ tetrahedron]", "As": "4 Cu at 2.43 Å and 4 La at 3.38 Å", "O": "4 La at 2.36 Å", "S": "4 Cu at 2.45 Å and 4 La at 3.27 Å"}, "shortest_distances_of_other_pairs_Å": {"La–Cu": 3.68, "La–La": 3.79}, "lowest_mixture_of_other_formulas": [{"formula": "La2O2S", "space_group": "P-3m1", "share_of_atoms": 0.625, "formation_energy_eV_per_atom": -3.46, "structure_is_from": "the Materials Project"}, {"formula": "Cu", "share_of_atoms": 0.237}, {"formula": "CuAs10", "space_group": "P-1", "share_of_atoms": 0.138, "formation_energy_eV_per_atom": -0.011, "structure_is_by_analogy": true}], "energy_above_that_mixture_meV_per_atom": 77}, "structure": {"cell": {"a": 3.985, "c": 8.876}, "sites": [["La", "1a", 0, 0, 0], ["La", "1b", 0.5, 0.5, 0.2848], ["Cu", "2c", 0.5, 0, 0.6516], ["As", "1a", 0, 0, 0.4945], ["O", "2c", 0.5, 0, 0.142], ["S", "1b", 0.5, 0.5, 0.813]], "relaxed_in": "r²SCAN", "before_relaxation": {"source": "a calculated one from the Open Quantum Materials Database", "space_group": "P4mm", "cell": {"a": 3.986, "c": 8.818}, "sites": [["La", "1a", 0, 0, 0], ["La", "1b", 0.5, 0.5, 0.2856], ["Cu", "2c", 0.5, 0, 0.6555], ["As", "1a", 0, 0, 0.4934], ["O", "2c", 0.5, 0, 0.1434], ["S", "1b", 0.5, 0.5, 0.8173]]}}, "notes_on_the_results": {"notes": ["Through its 4 O and 4 S, La1 shares faces with 4 La, edges with 4 La and 4 Cu, and corners with 4 La and 8 Cu. Through its 4 As and 4 O, La2 shares faces with 4 La, edges with 4 La and 4 Cu, and corners with 4 La and 8 Cu. Through its 2 As and 2 S, Cu shares edges with 4 La and 4 Cu, and corners with 8 La and 4 Cu (Cu–As/S–Cu 109 to 110°).", "The formation energy is relative to double hcp La, fcc Cu, black As (not its usual form), O₂ molecules and orthorhombic S₈.", "No lower state came from starting with parallel or opposed spins."]}, "run_times": {"relaxation_and_ground_state": ["The learned potential PET-MAD, first guess at the structure, which DFT may not use (8 atoms): 10 s on 4 vCPUs (AMD EPYC).", "r²SCAN single point, 9 runs: from 11 s (8 atoms, 64 k-points, spin-polarised) to 36 s (16 atoms, 128 k-points, spin-polarised, light settings) on 4 vCPUs (AMD EPYC), summing to 3.1 min.", "r²SCAN single point (16 atoms, 128 k-points, spin-polarised, light settings): 18 s on 16 vCPUs (AMD EPYC).", "r²SCAN relaxation (8 atoms, 294 k-points, 6 steps): 27 s on 4 vCPUs (AMD EPYC).", "r²SCAN single point with band energies (8 atoms, 294 k-points, bands at 160 k-points): 28 s on 4 vCPUs (AMD EPYC).", "Together these used 22 vCPU-minutes."]}}